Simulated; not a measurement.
{"formula": "MgGeTe2", "space_group": "R-3m", "property": "point defect", "of": {"defect": "F on Te's site"}, "method": {"name": "HSE06 supercell at one k-point, with the atoms held where r²SCAN+rVV10 left them after a search in PBEsol, and corrected for its size", "program": "VASP 6.6.1, with our DFT code for the band gap and the permittivities, and pydefect 0.10.1 for the correction"}, "notes": ["Charges from +1 to −1 were calculated, in a supercell of 48 atoms whose images lie 11.1 Å apart. There, at one mean-value k-point, away from Γ, VASP relaxed ten defect structures with PBEsol, and then, with r²SCAN+rVV10, the best at each charge that the defect held. A relaxation stops, often at its first step in the second functional, once it is predicted to gain under 4 meV more in the first or 8 meV in the second, and that gain is counted. One that runs out of steps may have up to 50 meV left. The size correction (after Kumagai and Oba) uses a static permittivity of 61 to over 200 by axis.", "Only the nearest neighbours are listed, so longer bonds may be left out.", "A shallow level's depth isn't the hybrid's own, since the model takes its mass and permittivity from the study in r²SCAN."], "caution": "Some of these results are doubtful; see the notes after them.", "structure": {"cell": {"a": 4.226, "c": 20.531}, "sites": [["Mg", "3a", 0, 0, 0], ["Ge", "3b", 0, 0, 0.5], ["Te", "6c", 0, 0, 0.2508]], "relaxed_in": "r²SCAN+rVV10", "starting_structure": "a calculated one from the Alexandria database"}, "values": {"host_band_gap_eV": 0.63, "stable_charges": [1, 0], "transition_levels": [{"charges": "+1/0", "above_valence_band_eV": 0.63, "below_conduction_band_eV": 0.0, "kind": "shallow donor"}]}, "ground_state": {"method": "r²SCAN+rVV10", "program": "our DFT code", "energy_above_hull_meV_per_atom": 80, "magnetic_order": "none"}, "notes_on_the_results": {"notes": ["VASP then ran HSE06 on two of the defect's structures and on the perfect cell, with the atoms held. Those are the states that were stable in r²SCAN or might become so, and the hybrid hasn't tested any other charge. The valence-band top is the perfect cell's highest level, moved by r²SCAN's step from its k-point to the true top, and the gap of 0.6 eV is HSE06's by our DFT code. These values leave out spin–orbit coupling, which narrows the ground state's gap by 0.07 eV.", "As the Fermi level rises through the gap, the defect's charge goes from +1 to 0. (+1/0) is shallow: no deeper state of its electron was found, and a hydrogen-like model with a calculated band mass of 0.21 free-electron masses binds it by under 0.01 eV. No negative state was found to be stable in the gap.", "Counting from the valence-band top, the study from r²SCAN+rVV10's energies, in the same gap, has (+1/0) shallow, under 0.01 eV from the conduction-band bottom by a hydrogen-like model.", "At a charge of +1, it has 3 Mg at 2.08 to 2.11 Å, where Te had 3 Mg at 2.97 Å and 3 Ge at 2.99 Å (of which 3 Ge are now 3.80 Å away), and lies 0.9 Å off the site.", "In HSE06 some of the charge is in a band at a charge of 0, so that state is left out.", "At a charge of −1 the extra electrons spread widely from each of the search's usual starting structures that settled in PBEsol, whose conduction band lies too low. So four distorted starting structures were relaxed again at a k-point where that band lies 0.73 eV higher. The lowest structure that kept those electrons localised gave no such state back at the usual k-point, with its atoms held. A DX centre isn't ruled out.", "These further numbers aren't settled. A state at a charge of 0 isn't counted, since some of the charge is in a band. If it is counted, then by HSE06's own states, at +1 and 0, (+1/0) lies 0.11 eV inside the conduction band. The energy of so spread an electron depends on the cell. At its one k-point, the perfect crystal's lowest empty level lies 0.08 eV above the conduction-band bottom, and the electron gains up to 0.10 eV by exchange with itself.", "The remaining notes are on the crystal's structure and ground state.", "In r²SCAN+rVV10, a gap as narrow as this crystal's is often half the real one, or less."], "on_the_method": {"known_error": "Twenty donors' levels were 0.13 eV from measured ones on average, but the eight deeper than 0.1 eV were 0.3 off and the worst 1.2."}}, "run_times": {"this_property": ["Our DFT code, r²SCAN single point, 2 runs (4 atoms): 5 s (108 k-points) and 5 s (392 k-points) on 4 vCPUs (AMD EPYC).", "Our DFT code, r²SCAN single point with band energies, 5 runs (4 atoms): from 5 s (242 k-points, bands at 19 k-points) to 9 s (242 k-points, bands at 150 k-points) on 4 vCPUs, summing to 33 s.", "Our DFT code, HSE06 single point with band energies (4 atoms, 196 k-points, bands at 7 k-points): 70 s on 16 vCPUs (Intel Xeon).", "Our DFT code, r²SCAN DFPT Γ-point phonons, permittivity and Born charges with their ground state (4 atoms, 196 k-points, 784-point k-mesh for the density and further k-points of its own for the field's response): 92 s on 4 vCPUs (Intel Xeon).", "Our DFT code, r²SCAN DFPT Γ-point phonons with their ground state (4 atoms, 500 k-points): 17 s on 16 vCPUs (Intel Xeon).", "pydefect, finite-size charge corrections, 11 runs: 2 to 4 s each on 4 vCPUs (AMD EPYC), summing to 28 s.", "Its runs, timed or not, include those on the perfect crystal, and the semilocal search for the defect's structures."]}}